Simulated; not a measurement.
{"formula": "WMo3S8", "space_group": "P-6m2", "property": "quasiparticle band gap", "method": {"name": "G₀W₀ from r²SCAN, without phonons or spin–orbit coupling, but for the values that name the coupling", "program": "dft", "known_error": "In our tests on nine chalcogenides, nitrides and silicides of early transition metals, G₀W₀ from r²SCAN missed the measured gap by 0.15 eV on average, and was usually too wide."}, "notes": ["For the gap with spin–orbit coupling, each band edge is moved as the coupling moves it in r²SCAN.", "The DFT code gives the quasiparticle levels, and our own scripts extrapolate them in plane waves and k-points and interpolate them onto a denser mesh of k-points.", "Coordinates of k are in the reciprocal axes of the conventional cell."], "caution": "Some of these results are doubtful; see the notes after them.", "structure": {"cell": {"a": 3.172, "c": 24.897}, "sites": [["W", "1a", 0, 0, 0], ["Mo", "1b", 0, 0, 0.5], ["Mo", "2h", "1/3", "2/3", 0.2503], ["S", "2g", 0, 0, 0.1878], ["S", "2g", 0, 0, 0.3128], ["S", "2h", "1/3", "2/3", 0.0627], ["S", "2h", "1/3", "2/3", 0.4375]], "relaxed_in": "r²SCAN+rVV10", "starting_structure": "a calculated one from the Alexandria database"}, "values": {"band_gap_eV": 1.44, "gap_type": "indirect", "valence_top_at": "Γ", "conduction_bottom_at": "K", "least_direct_gap_eV": 2.0, "least_direct_gap_at": "K", "numerical_error_eV": 0.06, "quasiparticle_weight_at_valence_top": 0.75, "quasiparticle_weight_at_conduction_bottom": 0.74, "gap_between_the_same_states_in_r²SCAN_eV": 1.02, "gap_between_the_same_states_with_bare_exchange_eV": 5.8, "band_gap_with_spin_orbit_eV": 1.41, "least_direct_gap_with_spin_orbit_eV": 1.77}, "ground_state": {"method": "r²SCAN+rVV10", "program": "dft", "energy_above_hull_meV_per_atom": 0, "band_gap_eV": 1.0, "band_gap_with_spin_orbit_eV": 0.98, "magnetic_order": "none"}, "notes_on_the_results": {"notes": ["G₀W₀ starts from r²SCAN without rVV10, whose gap on this structure is 1.02 eV.", "In r²SCAN+rVV10 the conduction-band bottom is at a point near k = (0.18, 0.18, 0), where G₀W₀'s band is too near its own bottom to tell which is lower.", "On 162 k-points, with the screening and the empty bands cut off at 100 eV, G₀W₀'s gap is an unconverged 1.48 eV. Extrapolating the mesh, from 49 and 162 points, changes that by 0.00 eV. Extrapolating the basis, by runs with harder PAW files and cutoffs of up to 260 eV on a coarser mesh, and by a remainder that is fitted to higher cutoffs in small cells, changes it by −0.04 eV. The numerical error is about ±0.06 eV, mostly from the basis.", "The remaining notes are on the crystal's structure and ground state.", "The crystal's relaxation began in space group P3m1 with 12 atoms in the primitive cell, and ended within 0.03 Å of the higher symmetry of space group P-6m2."]}, "run_times": {"this_property": ["G₀W₀@r²SCAN quasiparticle energies with their ground state, 4 runs (12 atoms): from 25 s (9 k-points, 545 bands, 100 eV screening cutoff) to 88 s (49 k-points, 545 bands, 100 eV screening cutoff) on 4 vCPUs (AMD EPYC), summing to 3.9 min.", "G₀W₀@r²SCAN quasiparticle energies with their ground state (12 atoms, 162 k-points, 545 bands, 100 eV screening cutoff): 2.5 min on 60 vCPUs (Intel Xeon).", "G₀W₀@r²SCAN quasiparticle energies with their ground state (12 atoms, 9 k-points, 2,125 bands, 260 eV screening cutoff): 1.8 min on 16 vCPUs (AMD EPYC).", "r²SCAN+rVV10 single point with band energies, 2 runs (12 atoms, 49 k-points): 8 s (bands at 2 k-points) and 17 s (bands at 29 k-points) on 4 vCPUs (AMD EPYC).", "r²SCAN single point, 2 runs (12 atoms): 7 s (49 k-points) and 17 s (288 k-points) on 4 vCPUs (AMD EPYC).", "r²SCAN single point with band energies, 4 runs (12 atoms, 49 k-points): from 8 s (bands at 3 k-points) to 18 s (bands at 53 k-points) on 4 vCPUs (AMD EPYC), summing to 45 s.", "r²SCAN+SOC single point with band energies (12 atoms, 49 k-points, with a search for the band edges over many further k-points): 13 s on 16 vCPUs (AMD EPYC).", "Together these used 3.3 vCPU-hours."]}}